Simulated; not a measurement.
{"material": "amorphous SiO₂/largely crystalline HfO₂ with an oxide layer of 50% Ti and 50% U", "family": "dipole layers between amorphous silica and largely crystalline hafnia", "design": {"dopant": "U", "codopant": "Ti", "share": 50}, "added_cations_1e14_per_cm2": {"Ti": 3.63, "U": 3.63}, "method": "Learned potentials made this structure. NEP89 quenched the two films, and PET-MAD relaxed them, and then, with every mass set to 25 u, melted the middle of the stack at 5000 K, held it at 3200 K for 4.5 ps, cooled it to 1400 K in 9 ps and then to 100 K, and relaxed it. r²SCAN at 500 eV (PAW, Γ point, dipole correction) then relaxed it for up to 12 steps, towards 0.12 eV/Å. Atoms tagged 0 stayed where the potentials put them, and those tagged 2 moved as one body. The undoped stacks' and crystalline oxides' values were calculated beforehand in the DFT code, with the same PAW files. A threshold shift is the vacuum step of a blank, which is the same stack with a layer of HfO₂, less this stack's.", "check_against_measurements": "This method missed its check: for six elements, differences between mean shifts were 0.32 V off, where 0.25 was allowed and predicting no change gives 0.44. That supports a large change's direction, and not its size. The other quantities are unchecked. Measured with Ti alone, in other stacks: about +0.25 V for 1 nm of its oxide (Maeng et al., Applied Physics Letters 96, 082905, 2010). No measured shift was compared for U.", "limits": "There is no silicon channel, gate metal or fixed charge, and the layer was put at the interface by hand. The potentials have no explicit long-range electrostatics. PET-MAD's energies favour large dipoles more than r²SCAN's do, so it probably exaggerates differences between layers. The slab's free faces can set its gap. The melt's height is fixed by an assumed volume for each oxide, which the added thickness mostly repeats.", "note": "This is one small glass. Its step scatters from glass to glass by 0.6 to 1.2 V, depending on the layer, so only the mean of many is a prediction. A state's shares are as the DFT code divides it among the atoms, and another division would give other shares.", "zero_of_the_shifts": "The blank only adds HfO₂ to HfO₂, which should shift nothing, yet its vacuum step lies 0.26 ± 0.05 V from that of the stack with no layer, for an unknown cause. So the zero of these shifts is unsure by about that much, and those from the blank were mostly more negative than the measured ones. This layer's mean shift is negative from the blank and positive from the stack with no layer, so the calculation doesn't show which way it moves a threshold.", "threshold_shift_of_all_cells_V": {"mean": -0.193, "standard_error": 0.068, "cells": 116, "mean_from_the_stack_with_no_layer": 0.072}, "r2SCAN": {"vacuum_step_hafnia_less_silica_eV": -1.288, "slab_gap_eV": 1.43, "highest_filled_state_shares": {"Si": 0.0, "O": 0.95, "Hf": 0.04, "U": 0.0, "Ti": 0.0}, "lowest_empty_state_shares": {"Si": 0.0, "O": 0.09, "Hf": 0.0, "U": 0.91, "Ti": 0.0}, "threshold_shift_V": -0.495, "largest_force_left_eV_per_angstrom": 0.83, "dopants": {"Ti": {"effective_coordination_number": 5.07, "oxygen_bond_angstrom": 1.944, "share_of_its_oxygens_on_Si": 0.19, "share_of_its_oxygens_on_Hf": 0.76}, "U": {"effective_coordination_number": 4.86, "oxygen_bond_angstrom": 2.037, "share_of_its_oxygens_on_Si": 0.25, "share_of_its_oxygens_on_Hf": 0.55}}, "Si_O_Si_bridges": 42, "oxygens_on_one_Si": 12, "O_O_bonds": 0}, "structure_from_the_learned_potentials": {"cell_angstrom": [10.5, 10.5, 30.0], "elements": "Si Si Si O O Si O Si O O O O O Si O Si O Si O O O Si O O Si O O O O O Si Si Si O Si Si O Si O O O O Si O Si O O O O O Si Si O O O Si Si O O O Si O O Si O O O O O O O O O O Hf O Hf Hf Hf O O Hf O O O O O O Hf Hf O Hf Hf O O Hf Hf O O Hf Hf Hf O O O Hf O Hf O Hf Hf O O O O O Hf O O Hf O O O O O O O O O O Hf O O O O O Hf O O Hf O O O Hf O U O Ti O O O O Ti O O U O O U Ti Ti O O O O O O O U O O O", "tags": "0111111110000101010111011111001000110011111001111100000000010000100101112111222211211221122121221212212121112212111211221111212112112221212222211111111111111111111111111111", "positions_angstrom": [[6.223, 4.49, 6.777], [5.287, 4.504, 9.474], [7.121, 5.335, 16.195], [3.627, 2.784, 13.033], [9.126, 8.8, 12.481], [2.569, 5.418, 10.008], [3.786, 4.986, 8.974], [9.048, 7.431, 11.649], [1.14, 4.898, 9.448], [4.187, 0.811, 6.126], [7.568, 8.087, 6.228], [6.368, 3.982, 8.305], [7.666, 4.291, 6.029], [5.505, 9.986, 11.52], [9.73, 7.758, 7.709], [4.298, 3.883, 12.044], [4.166, 2.169, 8.32], [8.808, 2.222, 10.813], [9.373, 4.705, 7.963], [7.725, 3.269, 11.41], [2.838, 0.34, 13.414], [1.668, 9.715, 13.353], [4.89, 8.663, 6.581], [0.241, 7.002, 16.158], [9.247, 10.358, 12.97], [5.837, 5.842, 10.235], [7.724, 7.455, 10.779], [7.006, 10.347, 10.981], [3.679, 10.112, 8.42], [10.27, 10.38, 7.437], [7.484, 0.156, 9.47], [9.988, 9.17, 8.451], [6.169, 7.696, 7.037], [6.127, 0.39, 8.602], [6.245, 7.406, 10.19], [3.417, 1.632, 14.19], [9.416, 6.224, 5.68], [9.2, 7.764, 6.174], [9.96, 3.262, 10.365], [3.057, 4.813, 11.468], [6.297, 3.98, 15.877], [3.507, 7.086, 16.308], [1.301, 8.176, 10.476], [8.571, 9.499, 9.128], [10.389, 3.931, 8.976], [5.275, 8.431, 11.002], [8.276, 1.563, 9.442], [2.349, 2.112, 15.32], [2.425, 7.046, 10.147], [9.262, 1.067, 11.844], [9.216, 4.729, 6.333], [3.746, 9.859, 6.8], [6.428, 7.874, 8.66], [5.076, 3.48, 6.171], [2.205, 9.547, 6.259], [0.645, 10.102, 6.104], [0.906, 2.618, 6.434], [0.977, 9.071, 9.071], [0.717, 1.18, 5.632], [5.062, 3.401, 10.666], [3.995, 2.358, 6.7], [5.842, 6.102, 6.739], [2.51, 2.918, 6.308], [4.596, 0.791, 9.083], [4.517, 0.535, 10.685], [0.59, 2.769, 8.054], [10.373, 3.712, 5.757], [1.688, 9.021, 11.829], [10.183, 8.895, 5.408], [5.501, 10.197, 13.092], [4.84, 1.454, 15.032], [1.862, 8.738, 14.632], [9.592, 4.777, 22.769], [4.384, 3.463, 20.661], [7.974, 4.948, 19.339], [9.403, 8.934, 18.955], [0.843, 0.642, 23.062], [6.092, 8.551, 24.159], [2.588, 3.304, 24.162], [6.092, 10.024, 22.77], [4.454, 6.054, 20.995], [9.643, 2.294, 20.469], [6.091, 2.052, 22.577], [9.942, 3.918, 14.317], [4.243, 0.976, 20.767], [4.34, 2.007, 24.534], [0.842, 2.012, 24.535], [1.337, 6.056, 20.829], [6.057, 2.305, 20.464], [9.591, 3.306, 24.162], [2.593, 10.027, 22.776], [0.718, 4.961, 19.151], [6.088, 3.303, 24.161], [1.929, 5.301, 14.732], [0.842, 7.26, 24.535], [9.595, 8.555, 24.164], [1.895, 8.367, 16.585], [2.592, 2.055, 22.576], [0.557, 8.596, 20.654], [4.341, 0.64, 23.061], [4.339, 5.889, 23.055], [5.705, 2.298, 16.914], [6.095, 7.301, 22.572], [6.287, 6.056, 19.005], [7.837, 2.008, 24.533], [2.296, 2.744, 17.19], [0.838, 3.535, 20.752], [2.473, 2.388, 20.454], [7.842, 7.258, 24.528], [0.841, 5.894, 23.059], [5.969, 7.484, 20.416], [0.838, 4.454, 24.588], [3.985, 1.659, 17.822], [1.555, 1.678, 18.713], [7.78, 3.402, 20.687], [4.34, 4.449, 24.583], [7.804, 10.177, 19.27], [0.858, 9.846, 17.407], [9.598, 2.057, 22.578], [2.592, 8.553, 24.162], [3.706, 9.337, 17.275], [6.027, 8.887, 18.555], [5.899, 9.044, 15.66], [9.451, 0.898, 18.991], [7.84, 4.45, 24.584], [7.804, 6.229, 20.985], [9.594, 10.027, 22.775], [1.553, 7.121, 18.46], [8.064, 0.024, 14.038], [6.091, 4.774, 22.77], [4.362, 10.27, 19.044], [2.652, 4.069, 18.961], [4.343, 7.256, 24.528], [2.59, 7.304, 22.575], [9.602, 7.306, 22.576], [7.662, 8.704, 20.665], [7.84, 5.889, 23.057], [0.798, 0.927, 20.94], [2.588, 4.777, 22.773], [7.841, 0.639, 23.062], [4.344, 9.697, 24.586], [7.84, 9.699, 24.587], [0.844, 9.703, 24.592], [4.532, 4.947, 19.251], [5.436, 4.593, 12.987], [2.491, 7.684, 20.208], [7.454, 2.762, 13.914], [0.52, 10.193, 19.131], [3.824, 4.199, 16.58], [10.401, 7.366, 10.766], [0.861, 4.284, 17.108], [5.922, 6.423, 16.315], [9.349, 7.738, 20.475], [6.071, 3.563, 18.66], [8.284, 5.207, 17.276], [10.442, 5.324, 15.399], [0.24, 10.458, 13.571], [6.956, 0.95, 16.35], [4.033, 5.479, 15.056], [5.108, 8.106, 16.948], [6.381, 0.086, 14.76], [9.618, 6.273, 19.377], [9.616, 3.724, 19.012], [8.021, 5.682, 14.862], [3.996, 6.95, 18.857], [6.177, 0.959, 18.9], [4.419, 8.812, 20.618], [7.79, 0.865, 20.931], [7.739, 4.356, 13.156], [2.413, 9.709, 19.474], [8.861, 5.994, 12.464], [4.239, 6.72, 13.801]]}, "structure_after_r2SCAN": {"cell_angstrom": [10.5, 10.5, 30.0], "elements": "Si Si Si O O Si O Si O O O O O Si O Si O Si O O O Si O O Si O O O O O Si Si Si O Si Si O Si O O O O Si O Si O O O O O Si Si O O O Si Si O O O Si O O Si O O O O O O O O O O Hf O Hf Hf Hf O O Hf O O O O O O Hf Hf O Hf Hf O O Hf Hf O O Hf Hf Hf O O O Hf O Hf O Hf Hf O O O O O Hf O O Hf O O O O O O O O O O Hf O O O O O Hf O O Hf O O O Hf O U O Ti O O O O Ti O O U O O U Ti Ti O O O O O O O U O O O", "tags": "0111111110000101010111011111001000110011111001111100000000010000100101112111222211211221122121221212212121112212111211221111212112112221212222211111111111111111111111111111", "positions_angstrom": [[6.223, 4.49, 6.777], [5.288, 4.551, 9.454], [6.517, 5.776, 15.654], [3.391, 2.502, 12.658], [9.153, 9.077, 12.304], [2.51, 5.451, 9.885], [3.792, 5.023, 8.934], [9.13, 7.567, 11.758], [1.102, 4.979, 9.288], [4.187, 0.811, 6.126], [7.568, 8.087, 6.228], [6.368, 3.982, 8.305], [7.666, 4.291, 6.029], [5.514, 9.987, 11.471], [9.73, 7.758, 7.709], [3.976, 3.757, 11.878], [4.166, 2.169, 8.32], [8.714, 2.417, 10.822], [9.373, 4.705, 7.963], [7.72, 3.592, 11.362], [2.806, 0.176, 13.464], [1.504, 9.822, 13.105], [4.89, 8.663, 6.581], [-0.339, 7.434, 15.72], [9.172, 10.563, 12.964], [5.83, 5.864, 10.244], [7.737, 7.342, 10.996], [7.008, 10.358, 10.959], [3.679, 10.112, 8.42], [10.27, 10.38, 7.437], [7.499, 0.196, 9.466], [9.988, 9.17, 8.451], [6.169, 7.696, 7.037], [6.127, 0.39, 8.602], [6.327, 7.411, 10.211], [3.215, 1.608, 14.004], [9.416, 6.224, 5.68], [9.2, 7.764, 6.174], [9.993, 3.295, 10.383], [2.786, 4.712, 11.334], [6.253, 4.146, 15.434], [2.941, 7.512, 15.843], [1.297, 8.183, 10.416], [8.571, 9.499, 9.128], [10.389, 3.931, 8.976], [5.307, 8.432, 10.982], [8.227, 1.644, 9.491], [2.043, 2.208, 14.931], [2.431, 7.06, 10.117], [8.928, 1.361, 12.005], [9.216, 4.729, 6.333], [3.746, 9.859, 6.8], [6.428, 7.874, 8.66], [5.076, 3.48, 6.171], [2.205, 9.547, 6.259], [0.645, 10.102, 6.104], [0.906, 2.618, 6.434], [0.977, 9.071, 9.071], [0.717, 1.18, 5.632], [5.006, 3.443, 10.641], [3.995, 2.358, 6.7], [5.842, 6.102, 6.739], [2.51, 2.918, 6.308], [4.596, 0.791, 9.083], [4.512, 0.546, 10.68], [0.59, 2.769, 8.054], [10.373, 3.712, 5.757], [1.681, 9.184, 11.625], [10.183, 8.895, 5.408], [5.507, 10.238, 13.041], [4.625, 1.588, 14.872], [1.303, 8.675, 14.189], [9.037, 5.493, 22.214], [3.856, 4.143, 20.116], [7.478, 5.692, 18.748], [8.864, 9.614, 18.36], [0.288, 1.358, 22.507], [5.537, 9.266, 23.604], [2.033, 4.02, 23.606], [5.537, 10.74, 22.214], [3.902, 6.732, 20.433], [9.1, 2.979, 19.895], [5.536, 2.768, 22.021], [9.007, 4.124, 14.246], [3.634, 1.62, 20.235], [3.785, 2.723, 23.979], [0.286, 2.728, 23.979], [0.828, 6.721, 20.282], [5.566, 3.039, 19.968], [9.036, 4.022, 23.606], [2.038, 10.743, 22.22], [0.218, 5.601, 18.534], [5.533, 4.018, 23.606], [1.286, 5.555, 14.159], [0.286, 7.976, 23.98], [9.04, 9.271, 23.608], [1.344, 8.796, 16.172], [2.037, 2.77, 22.02], [-0.011, 9.284, 20.098], [3.786, 1.356, 22.506], [3.784, 6.604, 22.499], [5.374, 2.605, 16.585], [5.54, 8.016, 22.017], [5.801, 6.8, 18.405], [7.282, 2.723, 23.977], [1.832, 3.262, 16.58], [0.326, 4.221, 20.114], [1.96, 3.044, 19.894], [7.287, 7.973, 23.973], [0.286, 6.609, 22.503], [5.438, 8.196, 19.868], [0.282, 5.17, 24.032], [3.512, 2.213, 17.32], [1.103, 2.264, 18.152], [7.252, 4.178, 20.13], [3.785, 5.164, 24.027], [7.272, 10.91, 18.544], [0.356, 10.403, 16.845], [9.042, 2.772, 22.022], [2.037, 9.268, 23.606], [3.207, 9.815, 16.724], [5.394, 9.595, 18.16], [5.737, 9.202, 15.53], [8.962, 1.601, 18.393], [7.285, 5.166, 24.028], [7.255, 6.963, 20.413], [9.039, 10.743, 22.219], [1.063, 7.611, 17.923], [8.078, 0.022, 14.16], [5.536, 5.49, 22.214], [3.788, 10.906, 18.512], [2.193, 4.732, 18.308], [3.788, 7.971, 23.972], [2.035, 8.02, 22.019], [9.047, 8.022, 22.02], [7.125, 9.441, 20.053], [7.285, 6.605, 22.501], [0.255, 1.63, 20.38], [2.033, 5.492, 22.217], [7.286, 1.354, 22.506], [3.788, 10.413, 24.031], [7.285, 10.415, 24.032], [0.289, 10.418, 24.036], [4.03, 5.601, 18.699], [4.836, 4.592, 12.989], [1.945, 8.367, 19.748], [6.674, 2.349, 13.488], [-0.033, 10.852, 18.524], [3.342, 4.543, 15.762], [10.386, 7.434, 10.73], [0.342, 4.773, 16.522], [5.141, 6.569, 15.86], [8.767, 8.456, 19.916], [5.555, 4.244, 18.088], [7.782, 6.017, 16.598], [9.824, 5.794, 14.856], [0.231, 10.8, 13.308], [6.706, 1.124, 16.408], [3.342, 5.977, 14.41], [4.474, 8.419, 16.66], [6.3, 0.174, 14.669], [9.126, 6.947, 18.85], [9.06, 4.409, 18.398], [7.007, 6.034, 14.055], [3.561, 7.625, 18.305], [5.572, 1.659, 18.494], [3.764, 9.43, 20.16], [7.298, 1.61, 20.322], [7.022, 4.103, 13.24], [1.857, 10.278, 18.886], [9.331, 6.433, 12.898], [3.642, 7.205, 13.163]]}, "run_times": ["melt and quench of 2 cells with the learned potential PET-MAD, 64 runs (172 atoms): 2,239 to 7,518 s each on 4 vCPUs (AMD EPYC, Intel Xeon).", "r²SCAN relaxation, 127 runs (172 atoms): 419 to 7,161 s each on 16 vCPUs (AMD EPYC, Intel Xeon).", "HSE06 single point, 3 runs (172 atoms): 728 to 854 s each on 16 vCPUs (AMD EPYC)."]}